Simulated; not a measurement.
{"formula": "BaCaO2", "space_group": "Pnma", "property": "point defect", "of": {"defect": "interstitial H"}, "method": {"name": "HSE06 supercell at one k-point, with the atoms held where r²SCAN left them after a search in PBEsol, and corrected for its size", "program": "VASP 6.6.1, with our DFT code for the band gap and the permittivities, and pydefect 0.10.1 for the correction", "known_error": "Hydrogen's levels were 0.09 eV from measured ones on average in eight semiconductors, though in wide gaps it came out deep where a shallow state is also seen."}, "notes": ["Charges from +1 to −1 were calculated, in a supercell of 64 atoms whose images lie 9.7 Å apart. There, at one mean-value k-point, away from Γ, VASP relaxed eleven defect structures with PBEsol, and then, with r²SCAN, the best at each charge that the defect held. A relaxation stops, often at its first step in the second functional, once it is predicted to gain under 4 meV more in the first or 8 meV in the second, and that gain is counted. One that runs out of steps may have up to 50 meV left. The size correction (after Kumagai and Oba) uses a static permittivity of 15.0 to 18.8 by axis.", "Only its likeliest places were calculated, so a lower one may have been missed. Only the nearest neighbours are listed, so longer bonds may be left out.", "The remaining notes are on the crystal's structure and ground state.", "The gap in r²SCAN is typically 20 to 30% too narrow, by our tests."], "caution": "Some of these results are doubtful; see the notes after them.", "structure": {"cell": {"a": 6.256, "b": 3.713, "c": 12.127}, "sites": [["Ba", "4c", 0.0896, 0.25, 0.1421], ["Ca", "4c", 0.413, 0.25, 0.8926], ["O", "4c", 0.1561, 0.25, 0.752], ["O", "4c", 0.2158, 0.25, 0.4817]], "relaxed_in": "r²SCAN", "starting_structure": "a calculated one from the Materials Project"}, "values": {"host_band_gap_eV": 4.27, "stable_charges": null, "transition_levels": [{"charges": "+1/-1", "above_valence_band_eV": null, "below_conduction_band_eV": null}]}, "ground_state": {"method": "r²SCAN", "program": "our DFT code", "energy_above_hull_meV_per_atom": 59, "magnetic_order": "none"}, "notes_on_the_results": {"notes": ["VASP then ran HSE06 on two of the defect's structures and on the perfect cell, with the atoms held. Those are the states that were stable in r²SCAN or might become so, and the hybrid hasn't tested any other charge. The valence-band top is the perfect cell's highest level, moved by r²SCAN's step from its k-point to the true top, and the gap of 4.3 eV is HSE06's by our DFT code.", "As the Fermi level rises through the gap, the defect's charge seems to go from +1 to −1. (+1/−1) isn't settled: at a charge of 0, the search for a trapped electron found only one that has at most a quarter of its orbital on any one atom, and whose depth this method can't give. Whatever that state's energy, the charges +1 and −1 cross 2.83 eV above the valence-band top and 1.43 eV below the conduction-band bottom, so the donor level is at least that deep. The charge of −1 may not be stable at all, since the state at a charge of 0 may lie lower.", "Counting from the valence-band top, the study from r²SCAN's energies, in the same gap, has (+1/−1) unsettled at 2.73 eV.", "At a charge of +1, it has 1 O at 0.99 Å. At a charge of −1, it has 2 Ca at 2.03 Å and 2 Ba at 2.42 Å.", "HSE06 often makes so wide a gap too narrow, by a few tenths of an eV or, in the widest, by over 2 eV, so levels may lie further from one edge or both than is given, and one just inside the true gap may be missed."]}, "run_times": {"this_property": ["Our DFT code, r²SCAN single point (16 atoms, 30 k-points): 11 s on 4 vCPUs (AMD EPYC).", "Our DFT code, HSE06 single point with band energies (16 atoms, 30 k-points, bands at 1 k-point): 40 s on 16 vCPUs (AMD EPYC).", "Our DFT code, r²SCAN single point with band energies (16 atoms, 64 k-points, bands at 4 k-points): 14 s on 4 vCPUs (AMD EPYC).", "Our DFT code, r²SCAN DFPT Γ-point phonons, permittivity and Born charges with their ground state (16 atoms, 30 k-points, further k-points of its own for the field's response): 34 s on 16 vCPUs (AMD EPYC).", "pydefect, finite-size charge corrections, 16 runs: 2 to 3 s each on 4 vCPUs, summing to 39 s.", "Its runs, timed or not, include those on the perfect crystal, and the semilocal search for the defect's structures."]}}